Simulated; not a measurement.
{"formula": "TaNb4W4", "space_group": "I4/mmm", "property": "orbital make-up of the electronic states", "method": {"name": "r²SCAN, with Löwdin's projections of the states", "program": "our DFT code", "known_error": "In our tests on 61 crystals, our DFT code and VASP agreed within 0.05 eV on a centre and 1 point on a share nine times in ten, but another choice of orbitals often changes a share by 10 to 60% of itself, and typically moves a centre by 0.1 eV, or by 0.3 for an early metal's d and 0.7 for a metal's p."}, "notes": ["Our DFT code projects the states on free atoms' orbitals, made orthogonal by Löwdin's method, and our own script averages over energy, so counts and shares are approximate.", "A shell's centre is the mean energy of the middle 80% of its filled states, over all its element's atoms, and its marks are the means around their 10% and 90% points. Its count includes its share of the bonds, so a formally empty shell has one too.", "Energies are from the Fermi level, and states are counted down to −17 eV. A shell may have gaps between its marks, so its centre is a mean and needn't be a level. Weight in a distant band can pull a mark far out, and the centre too.", "Densities of states are of both spins, and are converged to about 5%, except beside narrow peaks and in dips. Those at the Fermi level are averaged over about 0.1 eV, so beside a steep edge they take in its tail.", "The rest of the states lies in shells that aren't named, such as most elements' outer s, or in no orbital, as between the atoms. Most metals' empty p shells aren't projected on, so their neighbours' counts and shares take in part of that weight.", "These states are calculated without spin–orbit coupling, which would split Ta 5d and W 5d."], "structure": {"cell": {"a": 9.736, "c": 3.216}, "sites": [["Ta", "2a", 0, 0, 0], ["Nb", "8i", 0.3274, 0, 0], ["W", "8h", 0.3313, 0.3313, 0]], "relaxed_in": "r²SCAN", "starting_structure": "a calculated one from the Alexandria database"}, "values": {"filled_shells": {"Ta 5d": {"electrons_per_atom": 3.9, "centre_eV": -2.18, "lower_mark_eV": -4.3, "upper_mark_eV": -0.5}, "Nb 4d": {"electrons_per_atom": 4.3, "centre_eV": -1.95, "lower_mark_eV": -4.0, "upper_mark_eV": -0.4}, "W 5d": {"electrons_per_atom": 4.9, "centre_eV": -2.14, "lower_mark_eV": -4.0, "upper_mark_eV": -0.5}}, "states_at_the_fermi_level_per_eV_per_atom": 0.71, "mean_states_per_eV_per_atom_in_ranges_from_the_fermi_level": {"−1.5 to 0 eV": 1.25, "−0.3 to 0 eV": 0.94, "0 to 0.3 eV": 0.58, "0 to 1.5 eV": 0.44}, "shares_at_the_fermi_level_percent": {"Nb 4d": 42, "W 5d": 33, "Ta 5d": 8, "the rest": 17}, "states_at_the_fermi_level_per_eV_per_atom_of_its_element": {"Ta 5d": 0.52, "Nb 4d": 0.67, "W 5d": 0.53}}, "ground_state": {"method": "r²SCAN", "program": "our DFT code", "energy_above_hull_meV_per_atom": 9, "magnetic_order": "none"}, "notes_on_the_results": {"notes": ["Within 1.5 eV of the Fermi level the density of states, per eV and atom and averaged over about 0.1 eV, is highest (1.58) at −0.70 eV. It stays above half of that from −2.43 to −0.08 eV, which reaches beyond those 1.5 eV. Within 1.5 eV of the Fermi level it is lowest (0.33) at +0.55 eV."]}, "run_times": {"this_property": ["Our DFT code, r²SCAN single point with density of states (9 atoms, 12×12×12 k-mesh, 21×21×21 k-mesh for the density of states): 45 s on 16 vCPUs (AMD EPYC)."]}}